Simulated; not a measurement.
{"material": "Y(0001) on OsB₂(110) (ruthenium diboride structure)", "family": "metal films on ceramics with which they would react", "design": {"metal": "Y(0001)", "substrate": "OsB2(110)"}, "interface": "Y(0001) on OsB₂(110) (ruthenium diboride structure)", "metal_structure": "hcp", "model": "A clean film on a clean face, at 0 K. It is strained to a common cell with at least six of its atoms to a layer, and never to a smaller one or a multiple of that, even where the two lattices match, so it usually meets the face at many different sites. The work of adhesion is the work to part them, or twice the metal's surface energy if that is less. The contact angle follows from it by the Young–Dupré equation.", "method": "r²SCAN+rVV10 with PAW at 450 eV, in the DFT code. The learned potential PET-MAD searched for the face's reconstruction and the film's placing, and DFT relaxed the lowest that it found, with the ceramic's lower half held and the film's outer layers rigid. There is no dipole correction. Each material's crystal and surface energy, and an insulator's band edges, were calculated once beforehand, and aren't among this design's timed runs.", "check_against_measurements": {"summary": "This method failed its check. On 45 pairs that would react, changes in the work of adhesion were 1.3 J/m² from those of liquid drops, mostly read at second hand, where 0.45 was allowed and predicting none gives 0.94. Under half of the large changes had the right sign. The drops' works were divided by 0.78, for temperature. A real drop lies on the products of its reaction, while this film lies on the unreacted crystal. The angle was not scored, and the height and any barrier are unchecked.", "properties": {}}, "known_limit": "The work to part is the strained film's, while the metal's surface energy is the unstrained one. The contact angle, the cap on the work of adhesion and any interface energy therefore mix the two, and may be biased where the strain changes the film's area by over 5%, as it does in this cell. The size of that bias wasn't calculated.", "caution": "Some of these results are doubtful; see the notes after them.", "work_of_adhesion_J_per_m2": 2.42, "work_to_part_J_per_m2": 4.02, "work_to_part_before_sides_relax_J_per_m2": 4.54, "work_to_part_by_PET_MAD_J_per_m2": 3.32, "given_back_as_sides_relax_J_per_m2": {"film": 0.36, "ceramic": 0.16}, "contact_angle_degrees": 0, "metal_surface_energy_J_per_m2": 1.21, "ceramic_surface_energy_mean_of_both_faces_J_per_m2": 2.48, "first_layer_above_highest_ceramic_atom_angstrom": 1.84, "first_layer_to_nearest_ceramic_atom": {"Y–B": {"least_angstrom": 2.53, "mean_angstrom": 2.62, "film_atoms": 9, "film_atoms_near_the_least": 9, "near_means_within_angstrom": 0.35}, "Y–Os": {"least_angstrom": 2.88, "mean_angstrom": 3.0, "film_atoms": 9, "film_atoms_near_the_least": 9, "near_means_within_angstrom": 0.35}}, "in_the_top_angstrom_of_a_cell_of_the_bare_face": "4 B and 2 Os", "area_angstrom2": 111.7, "film_principal_strains": [0.0692, -0.0034], "angle_as_laid_between_film_shortest_in_plane_bond_and_face_shortest_repeat_degrees": 9.6, "k_mesh": [3, 2, 1], "crystals": ["OsB₂ is indexed in Pmmn, with a = 2.871 Å, b = 4.674 Å, c = 4.071 Å, as DFT relaxed it. It started from the Crystallography Open Database's entry 1510804, which PET-MAD relaxed first."], "structure_relaxed_by_PET_MAD": {"cell_angstrom": [[-5.485, -8.143, 0.0], [10.97, -4.071, 0.0], [0.0, 0.0, 29.87]], "elements": ["B", "B", "B", "B", "B", "B", "B", "B", "B", "B", "Os", "Os", "Os", "Os", "Os", "Os", "Os", "Os", "Os", "Os", "B", "B", "B", "B", "B", "B", "B", "B", "B", "B", "B", "B", "B", "B", "B", "B", "B", "B", "B", "B", "Os", "Os", "Os", "Os", "Os", "Os", "Os", "Os", "Os", "Os", "B", "B", "B", "B", "B", "B", "B", "B", "B", "B", "B", "B", "B", "B", "B", "B", "B", "B", "B", "B", "Os", "Os", "Os", "Os", "Os", "Os", "Os", "Os", "Os", "Os", "B", "B", "B", "B", "B", "B", "B", "B", "B", "B", "B", "B", "B", "B", "B", "B", "B", "B", "B", "B", "Os", "Os", "Os", "Os", "Os", "Os", "Os", "Os", "Os", "Os", "B", "B", "B", "B", "B", "B", "B", "B", "B", "B", "Y", "Y", "Y", "Y", "Y", "Y", "Y", "Y", "Y", "Y", "Y", "Y", "Y", "Y", "Y", "Y", "Y", "Y", "Y", "Y", "Y", "Y", "Y", "Y", "Y", "Y", "Y", "Y", "Y", "Y", "Y", "Y", "Y", "Y", "Y", "Y"], "positions_angstrom": [[3.774, -6.668, 5.5], [-1.711, -6.668, 5.5], [3.774, -2.596, 5.5], [-1.711, -2.596, 5.5], [3.774, -10.739, 5.5], [1.032, -5.548, 5.5], [6.517, -9.619, 5.5], [1.032, -1.476, 5.5], [6.517, -5.548, 5.5], [1.032, -9.619, 5.5], [2.942, -4.695, 5.966], [-2.544, -4.695, 5.966], [-2.544, -8.766, 5.966], [8.427, -4.695, 5.966], [2.942, -8.766, 5.966], [0.199, -7.52, 5.967], [5.684, -11.592, 5.967], [0.199, -3.449, 5.967], [5.684, -7.52, 5.967], [5.684, -3.449, 5.967], [4.911, -5.528, 6.246], [-0.574, -5.528, 6.246], [-0.574, -9.599, 6.246], [-0.574, -1.456, 6.246], [4.911, -9.599, 6.246], [2.169, -6.688, 6.247], [-3.316, -6.688, 6.247], [2.169, -2.616, 6.247], [7.654, -6.688, 6.247], [2.169, -10.759, 6.247], [5.28, -6.666, 7.864], [-0.205, -6.666, 7.864], [5.28, -2.594, 7.864], [-0.205, -2.594, 7.864], [5.28, -10.737, 7.864], [2.538, -5.548, 7.864], [-2.948, -5.548, 7.864], [2.538, -1.477, 7.864], [8.023, -5.548, 7.864], [2.538, -9.62, 7.864], [4.508, -4.693, 8.377], [-0.978, -4.693, 8.377], [-0.978, -8.764, 8.377], [9.993, -4.693, 8.377], [4.508, -8.764, 8.377], [1.765, -7.521, 8.376], [-3.72, -7.521, 8.376], [1.765, -3.449, 8.376], [7.25, -7.521, 8.376], [7.25, -3.449, 8.376], [0.991, -5.542, 8.829], [6.476, -9.614, 8.829], [0.991, -1.471, 8.829], [6.476, -5.542, 8.829], [0.991, -9.614, 8.829], [3.733, -6.672, 8.829], [-1.752, -6.672, 8.829], [3.733, -2.6, 8.829], [-1.752, -2.6, 8.829], [3.733, -10.743, 8.829], [1.313, -6.665, 10.322], [-4.156, -6.668, 10.335], [1.321, -2.591, 10.338], [6.808, -6.669, 10.336], [6.804, -2.601, 10.334], [4.065, -5.547, 10.325], [-1.423, -5.543, 10.332], [-1.419, -9.614, 10.336], [9.546, -5.548, 10.343], [4.067, -9.621, 10.335], [0.533, -4.688, 10.785], [6.035, -8.772, 10.814], [0.541, -0.627, 10.815], [6.023, -4.704, 10.8], [0.544, -8.77, 10.809], [3.272, -7.523, 10.764], [-2.198, -7.52, 10.812], [3.291, -3.44, 10.811], [-2.206, -3.446, 10.823], [8.767, -3.452, 10.809], [2.506, -5.553, 11.239], [-2.968, -5.562, 11.301], [2.512, -1.484, 11.306], [7.987, -5.563, 11.311], [2.509, -9.634, 11.276], [5.245, -6.667, 11.282], [-0.231, -6.645, 11.284], [5.256, -2.586, 11.298], [-0.237, -2.579, 11.313], [5.257, -10.73, 11.287], [2.83, -6.678, 12.768], [-2.611, -6.673, 12.84], [2.858, -2.572, 12.843], [8.309, -6.662, 12.874], [2.845, -10.767, 12.818], [0.109, -5.517, 12.81], [5.618, -9.62, 12.822], [0.105, -1.473, 12.862], [5.586, -5.573, 12.829], [0.119, -9.622, 12.834], [2.094, -4.68, 13.169], [7.601, -8.78, 13.254], [-3.404, -8.758, 13.248], [7.492, -4.71, 13.249], [2.116, -8.757, 13.207], [4.745, -7.517, 13.193], [-0.621, -7.497, 13.238], [4.822, -3.459, 13.26], [-0.684, -3.432, 13.262], [4.843, -11.584, 13.239], [3.948, -5.55, 13.66], [-1.435, -5.488, 13.816], [-1.431, -9.524, 13.81], [9.466, -5.464, 13.856], [4.008, -9.615, 13.712], [1.306, -6.692, 13.695], [-4.203, -6.698, 13.815], [1.272, -2.648, 13.835], [6.699, -6.766, 13.858], [6.752, -2.621, 13.784], [3.023, -11.336, 15.598], [3.032, -15.268, 15.682], [-2.352, -10.979, 15.656], [0.074, -13.433, 15.654], [0.212, -17.206, 15.577], [-5.162, -9.205, 15.68], [-4.979, -13.236, 15.618], [-4.949, -17.133, 15.611], [-7.858, -15.221, 15.671], [0.513, -10.91, 18.61], [1.192, -14.466, 18.781], [-3.058, -9.387, 18.751], [-2.509, -13.088, 18.692], [-1.956, -16.712, 18.563], [4.234, -12.136, 18.778], [-6.055, -11.664, 18.736], [-5.588, -15.307, 18.741], [1.778, -17.988, 18.752], [2.05, -12.401, 21.528], [2.659, -16.02, 21.528], [-1.607, -11.044, 21.528], [-0.998, -14.663, 21.528], [-0.388, -18.282, 21.528], [-5.264, -9.687, 21.528], [-4.654, -13.306, 21.528], [-4.045, -16.924, 21.528], [-7.702, -15.567, 21.528], [0.628, -10.742, 24.37], [1.237, -14.361, 24.37], [-3.029, -9.385, 24.37], [-2.42, -13.004, 24.37], [-1.81, -16.623, 24.37], [4.284, -12.099, 24.37], [-6.076, -11.647, 24.37], [-5.467, -15.266, 24.37], [1.846, -17.98, 24.37]]}, "structure_relaxed_by_DFT": {"cell_angstrom": [[-5.485, -8.143, 0.0], [10.97, -4.071, 0.0], [0.0, 0.0, 29.87]], "elements": ["B", "B", "B", "B", "B", "B", "B", "B", "B", "B", "Os", "Os", "Os", "Os", "Os", "Os", "Os", "Os", "Os", "Os", "B", "B", "B", "B", "B", "B", "B", "B", "B", "B", "B", "B", "B", "B", "B", "B", "B", "B", "B", "B", "Os", "Os", "Os", "Os", "Os", "Os", "Os", "Os", "Os", "Os", "B", "B", "B", "B", "B", "B", "B", "B", "B", "B", "B", "B", "B", "B", "B", "B", "B", "B", "B", "B", "Os", "Os", "Os", "Os", "Os", "Os", "Os", "Os", "Os", "Os", "B", "B", "B", "B", "B", "B", "B", "B", "B", "B", "B", "B", "B", "B", "B", "B", "B", "B", "B", "B", "Os", "Os", "Os", "Os", "Os", "Os", "Os", "Os", "Os", "Os", "B", "B", "B", "B", "B", "B", "B", "B", "B", "B", "Y", "Y", "Y", "Y", "Y", "Y", "Y", "Y", "Y", "Y", "Y", "Y", "Y", "Y", "Y", "Y", "Y", "Y", "Y", "Y", "Y", "Y", "Y", "Y", "Y", "Y", "Y", "Y", "Y", "Y", "Y", "Y", "Y", "Y", "Y", "Y"], "positions_angstrom": [[3.774, -6.668, 5.5], [-1.711, -6.668, 5.5], [3.774, -2.596, 5.5], [-1.711, -2.596, 5.5], [3.774, -10.739, 5.5], [1.032, -5.548, 5.5], [6.517, -9.619, 5.5], [1.032, -1.476, 5.5], [6.517, -5.548, 5.5], [1.032, -9.619, 5.5], [2.942, -4.695, 5.966], [-2.544, -4.695, 5.966], [-2.544, -8.766, 5.966], [8.427, -4.695, 5.966], [2.942, -8.766, 5.966], [0.199, -7.52, 5.967], [5.684, -11.592, 5.967], [0.199, -3.449, 5.967], [5.684, -7.52, 5.967], [5.684, -3.449, 5.967], [4.911, -5.528, 6.246], [-0.574, -5.528, 6.246], [-0.574, -9.599, 6.246], [-0.574, -1.456, 6.246], [4.911, -9.599, 6.246], [2.169, -6.688, 6.247], [-3.316, -6.688, 6.247], [2.169, -2.616, 6.247], [7.654, -6.688, 6.247], [2.169, -10.759, 6.247], [5.28, -6.666, 7.864], [-0.205, -6.666, 7.864], [5.28, -2.594, 7.864], [-0.205, -2.594, 7.864], [5.28, -10.737, 7.864], [2.538, -5.548, 7.864], [-2.948, -5.548, 7.864], [2.538, -1.477, 7.864], [8.023, -5.548, 7.864], [2.538, -9.62, 7.864], [4.508, -4.693, 8.377], [-0.978, -4.693, 8.377], [-0.978, -8.764, 8.377], [9.993, -4.693, 8.377], [4.508, -8.764, 8.377], [1.765, -7.521, 8.376], [-3.72, -7.521, 8.376], [1.765, -3.449, 8.376], [7.25, -7.521, 8.376], [7.25, -3.449, 8.376], [0.991, -5.542, 8.829], [6.476, -9.614, 8.829], [0.991, -1.471, 8.829], [6.476, -5.542, 8.829], [0.991, -9.614, 8.829], [3.733, -6.672, 8.829], [-1.752, -6.672, 8.829], [3.733, -2.6, 8.829], [-1.752, -2.6, 8.829], [3.733, -10.743, 8.829], [1.308, -6.658, 10.317], [-4.162, -6.664, 10.323], [1.316, -2.582, 10.328], [6.802, -6.662, 10.322], [6.796, -2.594, 10.32], [4.059, -5.558, 10.316], [-1.43, -5.552, 10.323], [-1.425, -9.624, 10.326], [9.542, -5.561, 10.329], [4.061, -9.632, 10.316], [0.531, -4.678, 10.784], [6.028, -8.765, 10.785], [0.533, -0.618, 10.804], [6.016, -4.696, 10.789], [0.538, -8.762, 10.795], [3.266, -7.529, 10.764], [-2.203, -7.526, 10.804], [3.284, -3.449, 10.798], [-2.209, -3.455, 10.811], [8.758, -3.464, 10.785], [2.507, -5.557, 11.254], [-2.969, -5.564, 11.297], [2.517, -1.486, 11.296], [7.99, -5.566, 11.296], [2.509, -9.637, 11.258], [5.254, -6.67, 11.268], [-0.234, -6.646, 11.278], [5.257, -2.585, 11.285], [-0.232, -2.578, 11.304], [5.259, -10.727, 11.277], [2.842, -6.678, 12.818], [-2.619, -6.666, 12.862], [2.867, -2.576, 12.85], [8.322, -6.672, 12.869], [2.845, -10.766, 12.809], [0.117, -5.51, 12.827], [5.614, -9.626, 12.827], [0.118, -1.467, 12.861], [5.595, -5.567, 12.83], [0.12, -9.613, 12.839], [2.109, -4.676, 13.185], [7.587, -8.778, 13.228], [-3.374, -8.762, 13.229], [7.537, -4.716, 13.226], [2.136, -8.758, 13.178], [4.781, -7.511, 13.166], [-0.619, -7.476, 13.223], [4.824, -3.443, 13.229], [-0.645, -3.428, 13.247], [4.83, -11.582, 13.207], [3.976, -5.554, 13.629], [-1.444, -5.486, 13.788], [-1.419, -9.529, 13.775], [9.483, -5.498, 13.797], [3.999, -9.626, 13.668], [1.301, -6.685, 13.674], [-4.214, -6.703, 13.805], [1.29, -2.629, 13.802], [6.72, -6.737, 13.805], [6.757, -2.608, 13.735], [2.946, -11.419, 15.605], [3.019, -15.307, 15.667], [-2.323, -10.932, 15.7], [-0.006, -13.468, 15.655], [0.162, -17.199, 15.581], [-5.162, -9.115, 15.654], [-4.956, -13.18, 15.642], [-4.874, -17.045, 15.619], [-7.857, -15.267, 15.673], [0.434, -10.898, 18.62], [1.181, -14.438, 18.725], [-3.124, -9.375, 18.738], [-2.563, -13.076, 18.68], [-2.046, -16.684, 18.54], [4.202, -12.092, 18.741], [-6.102, -11.63, 18.722], [-5.656, -15.297, 18.724], [1.743, -17.959, 18.699], [2.022, -12.37, 21.498], [2.631, -15.989, 21.498], [-1.635, -11.013, 21.498], [-1.026, -14.632, 21.498], [-0.416, -18.251, 21.498], [-5.292, -9.656, 21.498], [-4.682, -13.275, 21.498], [-4.073, -16.894, 21.498], [-7.73, -15.536, 21.498], [0.6, -10.711, 24.34], [1.209, -14.33, 24.34], [-3.057, -9.354, 24.34], [-2.448, -12.973, 24.34], [-1.838, -16.592, 24.34], [4.256, -12.068, 24.34], [-6.104, -11.616, 24.34], [-5.495, -15.235, 24.34], [1.818, -17.949, 24.34]]}, "work_of_adhesion_is_capped": "The calculated work to part is larger than the metal's own work of cohesion, so the work of adhesion is the latter. The work to part is the interface's, and a margin of under about 0.1 J/m² doesn't settle which would break first.", "notes_on_the_results": {"warnings": ["The first layer's atoms have moved sideways against one another by 0.8 Å in rms, so that layer has turned or rearranged under the rest of the film, and the results are for that structure. In PET-MAD this placing takes 3.32 J/m² to part, against a median of 3.32 for all 16.", "By PET-MAD's energies of known phases, these two would react, by 0.39 eV an atom. This is their contact before any new phase has grown."]}, "run_times": ["search of a film's placings with PET-MAD (156 atoms): 276 s on 16 vCPUs (AMD EPYC).", "r²SCAN+rVV10 relaxation of a slab, 5 runs (36 to 156 atoms): 50 to 1,520 s each on 16 vCPUs (Intel Xeon)."]}